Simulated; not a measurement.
{"material": "amorphous Si₅₂Ge₃₃Sr₁₅ oxide", "family": "silicate glasses and oxynitrides", "design": {"base": "Si", "second": "Ge", "second_percent": 33, "third": "Sr", "third_percent": 15, "fourth": null, "fourth_percent": 0, "nitrogen": 0}, "nominal_atomic_percent": {"Ge": 11.58, "O": 64.91, "Si": 18.25, "Sr": 5.26}, "method": "One cell of this glass, which learned potentials quenched from the melt and DFT then relaxed. One cell's values scatter about the glass's. Springs kept the hot anions from pairing. So fast a quench leaves more disorder than a real glass has, and the composition may really crystallise or unmix. VASP then calculated the cells in r²SCAN+rVV10 at one k-point, without spin. A cell counts as relaxed if no force is over 0.15 eV/Å. A learned potential proposes how the ions follow a strain or a field, and directions in which it slides are pinned. That can leave one cell's modulus a fifth too high. The moduli are Voigt's averages, an upper bound. Neighbours are counted within 1.32 times the cation's usual distance to its three nearest anions, and their means are over the cations. The mean bond length averages each kind of bond's median. The formation energy is from the elements' crystals and molecules, whose runs had their own cutoff and k-meshes, with no correction. The electrons' responses are plain r²SCAN's. The spectrum is of independent electrons on a finer mesh, with the empty bands raised by HSE06's shift. Tauc's line is fitted where α is 30,000 to 200,000 per cm, and no gap is given where it ends well below the cells' lowest transitions. The index is at 633 nm, from ε∞ in a finite field, with that spectrum's dispersion.", "check_against_measurements": {"summary": "Against measurements on dense films and bulk glasses of oxides and oxynitrides, this method's mean error, and its root-mean-square error in a change, were: density 1% low and 5% (45 cases); Young's modulus 18% low and 21% (29 cases); index 1% high and 3% (34 cases); dielectric constant κ 3% low and 37% (76 cases); Tauc gap 13% low and 23% (31 cases, and 1 with no value). Over amorphous materials of all sorts, they were 1% high and 2% for 50 bond lengths, and 1% high and 13% for 53 coordination numbers. No formation energy or thermal conductivity was compared.", "properties": {"density": {"bar": "met", "least_change_taken_as_resolved": "12%"}, "Young's modulus": {"bar": "missed, with an error in a change of 21% (23% among films), against a bar of 11% and 64% for predicting no change", "least_change_taken_as_resolved": "26%"}, "refractive index": {"bar": "missed, with an error in a change of 4.1% among films, against a bar of 3.5% and 19% for predicting no change", "least_change_taken_as_resolved": "7%"}, "dielectric constant κ": {"bar": "missed, with an error in a change of 37% (45% among films), against a bar of 15% and 90% for predicting no change", "least_change_taken_as_resolved": "57%"}, "Tauc gap": {"bar": "missed, with an error in a change of 23%, against a bar of 9% and 39% for predicting no change", "least_change_taken_as_resolved": "26%"}, "mean bond length": {"bar": "missed, with an error in a change of 2.7% among films, against a bar of 2% and 22% for predicting no change", "least_change_taken_as_resolved": "4%"}, "mean coordination number": {"bar": "missed, with an error in a change of 13% (15% among films), against a bar of 10% and 69% for predicting no change", "least_change_taken_as_resolved": "17%"}}}, "atoms_in_the_cell": {"Ge": 11, "O": 63, "Si": 18, "Sr": 5}, "density_g_per_cm3": 3.332, "youngs_modulus_gpa": 60.191, "mean_coordination": 4.412, "mean_bond_length_angstrom": 1.877, "formation_energy_ev_per_atom": -2.576, "bulk_modulus_gpa": 44.592, "shear_modulus_gpa": 23.604, "failures": [], "structure_from_the_learned_potential": {"cubic_cell_side_angstrom": 11.166, "positions_angstrom": {"Ge": [[4.329, 9.456, 1.313], [9.577, 9.834, 3.534], [5.744, 4.848, 8.038], [1.845, 7.243, 9.858], [0.791, 4.92, 0.334], [8.23, 0.084, 9.833], [9.496, 3.447, 0.152], [7.236, 7.077, 6.607], [4.348, 0.317, 5.594], [0.978, 1.973, 1.499], [5.438, 8.589, 5.278]], "O": [[2.718, 9.803, 1.582], [10.012, 5.953, 8.245], [1.704, 6.131, 8.499], [4.429, 7.675, 0.817], [9.733, 1.503, 7.041], [5.431, 2.434, 0.232], [3.305, 5.37, 4.263], [6.157, 3.864, 9.389], [8.027, 8.911, 0.685], [9.862, 10.019, 5.285], [2.585, 2.449, 1.459], [0.78, 1.212, 3.12], [0.881, 4.39, 2.023], [4.134, 0.098, 7.243], [2.567, 2.877, 4.318], [8.35, 8.406, 6.653], [4.128, 8.009, 4.272], [1.689, 7.398, 3.903], [1.9, 6.226, 0.154], [0.752, 4.76, 4.567], [5.548, 5.108, 0.504], [9.799, 10.69, 10.039], [2.871, 6.929, 6.294], [5.036, 10.805, 0.221], [6.085, 1.158, 2.31], [6.568, 7.195, 4.941], [10.33, 2.451, 1.358], [5.846, 9.383, 2.306], [0.772, 1.745, 5.709], [2.744, 8.656, 9.784], [9.357, 11.131, 2.525], [10.669, 8.504, 7.607], [7.622, 1.164, 8.556], [5.678, 8.246, 6.985], [5.505, 10.287, 4.922], [5.004, 1.874, 5.043], [9.973, 2.598, 9.862], [9.643, 3.976, 3.416], [0.806, 2.017, 8.322], [6.902, 6.131, 8.036], [8.389, 3.694, 7.82], [6.59, 3.675, 4.091], [10.19, 5.074, 0.152], [8.552, 5.684, 6.086], [10.584, 6.333, 2.954], [8.821, 7.802, 9.52], [1.186, 3.63, 10.386], [6.781, 6.978, 1.85], [0.843, 1.132, 10.989], [7.482, 0.811, 0.094], [7.135, 9.806, 9.541], [4.172, 5.56, 8.262], [10.693, 3.904, 6.792], [2.824, 0.3, 4.653], [5.605, 3.951, 6.571], [10.975, 8.912, 2.905], [0.121, 7.696, 9.999], [6.433, 7.381, 10.431], [7.781, 3.69, 0.442], [8.242, 8.629, 3.318], [7.425, 2.052, 6.035], [2.437, 4.386, 6.566], [10.54, 7.57, 5.187]], "Si": [[5.722, 6.746, 0.592], [6.175, 2.928, 5.447], [0.118, 7.564, 3.75], [2.81, 5.735, 7.408], [8.284, 2.097, 7.428], [2.244, 4.316, 4.956], [7.642, 8.477, 10.322], [3.014, 6.946, 4.673], [11.118, 2.326, 6.96], [9.407, 4.844, 7.214], [9.873, 8.659, 6.198], [7.219, 8.583, 2.065], [0.433, 2.265, 9.867], [1.721, 1.45, 4.43], [10.209, 7.472, 8.801], [10.994, 4.759, 3.231], [6.248, 3.764, 10.974], [5.991, 0.901, 0.75]], "Sr": [[8.319, 1.934, 3.1], [4.693, 9.726, 8.852], [0.467, 9.883, 0.363], [7.975, 5.681, 3.66], [4.485, 2.994, 2.653]]}}, "structure_relaxed_by_dft": {"cubic_cell_side_angstrom": 11.108, "positions_angstrom": {"Ge": [[4.278, 9.411, 1.335], [9.553, 9.805, 3.518], [5.735, 4.862, 7.999], [1.855, 7.207, 9.833], [0.784, 4.889, 0.336], [8.174, 0.084, 9.792], [9.428, 3.438, 0.126], [7.232, 7.064, 6.574], [4.324, 0.331, 5.555], [0.958, 1.956, 1.48], [5.439, 8.563, 5.23]], "O": [[2.672, 9.779, 1.629], [9.989, 5.911, 8.212], [1.693, 6.122, 8.449], [4.361, 7.624, 0.861], [9.658, 1.462, 7.015], [5.375, 2.409, 0.228], [3.332, 5.316, 4.224], [6.109, 3.847, 9.338], [8.002, 8.844, 0.692], [9.878, 10.007, 5.265], [2.58, 2.408, 1.421], [0.76, 1.156, 3.076], [0.879, 4.346, 2.026], [4.075, 0.105, 7.201], [2.52, 2.841, 4.272], [8.346, 8.396, 6.611], [4.132, 7.982, 4.213], [1.714, 7.329, 3.81], [1.937, 6.165, 0.172], [0.77, 4.762, 4.569], [5.477, 5.072, 0.526], [9.749, 10.628, 9.959], [2.867, 6.896, 6.231], [4.986, 10.736, 0.212], [5.999, 1.148, 2.32], [6.558, 7.166, 4.901], [10.256, 2.451, 1.341], [5.82, 9.351, 2.304], [0.749, 1.68, 5.66], [2.73, 8.641, 9.784], [9.313, 11.075, 2.474], [10.656, 8.472, 7.601], [7.539, 1.169, 8.528], [5.664, 8.215, 6.944], [5.518, 10.27, 4.896], [4.938, 1.914, 5.026], [9.897, 2.571, 9.781], [9.605, 3.922, 3.457], [0.814, 1.965, 8.264], [6.915, 6.126, 8.021], [8.337, 3.682, 7.781], [6.551, 3.672, 4.029], [10.125, 5.071, 0.144], [8.534, 5.67, 6.047], [10.518, 6.29, 2.94], [8.765, 7.743, 9.464], [1.16, 3.597, 10.324], [6.731, 6.941, 1.865], [0.812, 1.099, 10.93], [7.434, 0.8, 0.124], [7.079, 9.748, 9.5], [4.167, 5.586, 8.237], [10.644, 3.853, 6.75], [2.814, 0.261, 4.594], [5.592, 4.018, 6.499], [10.937, 8.87, 2.87], [0.121, 7.634, 9.998], [6.373, 7.331, 10.4], [7.717, 3.684, 0.453], [8.214, 8.595, 3.327], [7.358, 2.053, 6.002], [2.467, 4.348, 6.543], [10.554, 7.554, 5.175]], "Si": [[5.658, 6.706, 0.621], [6.132, 2.951, 5.399], [0.14, 7.522, 3.713], [2.808, 5.718, 7.368], [8.217, 2.085, 7.394], [2.256, 4.28, 4.936], [7.593, 8.417, 10.275], [3.03, 6.901, 4.608], [11.052, 2.271, 6.913], [9.376, 4.816, 7.176], [9.88, 8.646, 6.183], [7.19, 8.543, 2.074], [0.419, 2.226, 9.801], [1.7, 1.401, 4.383], [10.171, 7.428, 8.777], [10.942, 4.721, 3.242], [6.185, 3.743, 10.923], [5.928, 0.887, 0.758]], "Sr": [[8.247, 1.928, 3.034], [4.659, 9.688, 8.809], [0.44, 9.816, 0.381], [7.949, 5.644, 3.626], [4.443, 3.018, 2.632]]}}, "run_times": ["melt and quench on the learned potential PET-MAD-S 1.6 (with VASP's single points, to correct its pressure), 6 runs (97 to 100 atoms): 6,847 to 11,941 s each on 4 vCPUs (AMD EPYC).", "r²SCAN+rVV10 relaxation in VASP, 6 runs (97 to 100 atoms): 869 to 5,633 s each on 16 vCPUs (AMD EPYC, Intel Xeon).", "r²SCAN response to a field in VASP, 4 runs (97 to 100 atoms): 1,258 to 2,878 s each on 16 vCPUs (AMD EPYC, Intel Xeon).", "r²SCAN response to a field in VASP (again, by damped steps, as the Born charges had missed their sum rule), 3 runs (99 to 100 atoms): 3,590 to 4,138 s each on 16 vCPUs (AMD EPYC).", "r²SCAN+rVV10 force constants in VASP, 4 runs (97 to 100 atoms): 1,132 to 1,821 s each on 16 vCPUs (AMD EPYC).", "r²SCAN+rVV10 elastic constants in VASP, 6 runs (97 to 100 atoms): 1,649 to 2,360 s each on 16 vCPUs (AMD EPYC, Intel Xeon).", "HSE06 levels in VASP, 4 runs (97 to 100 atoms): 199 to 600 s each on 16 vCPUs (AMD EPYC, Intel Xeon).", "r²SCAN optical spectrum in VASP, 4 runs (97 to 100 atoms): 732 to 2,353 s each on 16 vCPUs (AMD EPYC)."]}